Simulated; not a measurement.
{"formula": "Lu2MgS4", "space_group": "Fd-3m", "property": "lattice thermal conductivity", "of": {"temperature_K": 600}, "method": {"name": "the phonons' Boltzmann equation with three-phonon, four-phonon and isotope scattering, and wave-like tunnelling between branches, on forces from r²SCAN", "program": "The DFT code, phono3py 4.13 and FourPhonon 1.3, with our own scripts for the force constants", "known_error": "In our test of r²SCAN near 300 K on 44 crystals that are bonded in three dimensions, it lay typically 13% above single crystals' measured values and 50% above polycrystals', and one in ten was off by a factor of 2."}, "notes": ["The conductivity is a mean over directions, for the perfect lattice as it is at 0 K, whether or not that survives to this temperature.", "The force constants were fitted to the forces in 44 randomly displaced supercells, with Born charges found by perturbation theory with r²SCAN.", "The strongest bonds set the cubic forces' share, which says little of a loosely held atom.", "The carriers' medians are weighted by the heat that each mode carries, and that of the free path needn't be the product of the other two. These medians follow whichever modes still carry the heat, so more scattering can raise them.", "Branches are counted from the lowest at each wavevector.", "The phonons' mesh has 729 wavevectors, and a listed mode's share of the heat is that of all its equivalent wavevectors together. The modes nearest Γ also stand for the longer waves that the mesh misses, so their shares, and those of the lowest frequencies, depend on the mesh.", "Tunnelling between branches is in the conductivity, and is left out of the shares of the heat and of the medians.", "Wavevectors q are in the reciprocal axes of the conventional cell.", "The remaining notes are on the crystal's structure and ground state.", "The gap in r²SCAN is typically 20 to 30% too narrow, by our tests."], "caution": "The crystal's structure or ground state is in some doubt; see the notes after the results.", "values": {"conductivity_W_per_m_K": 4.1, "isotopically_pure_conductivity_W_per_m_K": 4.1, "conductivity_in_100_nm_grains_W_per_m_K": 2.3, "frequency_below_which_heat_is_carried_in_100_nm_grains_cm-1": {"50%": 49, "90%": 96}, "percent_of_heat_by_the_lowest_three_branches_in_100_nm_grains": 60, "lattice_thermal_diffusivity_mm2_per_s": 2.3, "isochoric_heat_capacity_MJ_per_m3_K": 1.73, "heat_carriers": {"median_free_path_nm": 63, "median_speed_km_per_s": 2.2, "median_lifetime_ps": 27, "percent_of_heat_capacity_that_carries_half_the_heat": 0.68}, "frequency_below_which_heat_is_carried_cm-1": {"50%": 36, "90%": 84}, "percent_of_heat_by_frequency_cm-1": {"0 to 20": 15, "20 to 30": 29, "30 to 40": 10, "40 to 50": 16, "50 to 60": 6, "60 to 70": 6, "70 to 80": 6, "80 to 90": 6, "90 to 100": 2, "over 100": 5}, "percent_of_heat_by_branch": {"1": 22, "2": 28, "3": 24, "4": 3, "5": 1, "6": 8, "7 to 42": 14}, "modes_that_carry_the_most_heat": [{"branch": 3, "at": "q = (1/9, 1/9, 1/9)", "equivalent_wavevectors": 8, "frequency_cm-1": 28, "speed_km_per_s": 4.7, "lifetime_ps": 84, "percent_of_heat": 12.1}, {"branch": 3, "at": "q = (2/9, 0, 0)", "equivalent_wavevectors": 6, "frequency_cm-1": 29, "speed_km_per_s": 4.2, "lifetime_ps": 55, "percent_of_heat": 4.5}, {"branch": 2, "at": "q = (1/9, 1/9, 1/9)", "equivalent_wavevectors": 8, "frequency_cm-1": 13, "speed_km_per_s": 2.2, "lifetime_ps": 110, "percent_of_heat": 3.4}, {"branch": 1, "at": "q = (1/9, 1/9, 1/9)", "equivalent_wavevectors": 8, "frequency_cm-1": 13, "speed_km_per_s": 2.2, "lifetime_ps": 110, "percent_of_heat": 3.4}, {"branch": 2, "at": "q = (1/3, 1/9, 1/9)", "equivalent_wavevectors": 24, "frequency_cm-1": 27, "speed_km_per_s": 2.2, "lifetime_ps": 50, "percent_of_heat": 3.4}, {"branch": 3, "at": "q = (2/9, 2/9, 0)", "equivalent_wavevectors": 12, "frequency_cm-1": 43, "speed_km_per_s": 4.0, "lifetime_ps": 27, "percent_of_heat": 3.4}, {"branch": 1, "at": "q = (1/3, 1/9, 1/9)", "equivalent_wavevectors": 24, "frequency_cm-1": 26, "speed_km_per_s": 2.4, "lifetime_ps": 40, "percent_of_heat": 3.2}, {"branch": 1, "at": "q = (2/9, 0, 0)", "equivalent_wavevectors": 6, "frequency_cm-1": 18, "speed_km_per_s": 2.5, "lifetime_ps": 110, "percent_of_heat": 3.2}], "heat_capacity_weighted_anharmonic_linewidth_percent_of_frequency": 2.5, "cubic_forces_at_classical_thermal_displacements_percent_of_harmonic": 26, "four_phonon_percent_of_heat_carrying_phonons_scattering": 14, "tunnelling_percent_of_conductivity": 6}, "structure": {"origin_choice": 2, "cell": {"a": 10.95}, "sites": [["Lu", "16c", 0, 0, 0], ["Mg", "8b", 0.375, 0.375, 0.375], ["S", "32e", 0.2443, 0.2443, 0.2443]], "relaxed_in": "r²SCAN", "starting_structure": "a measured one from the Crystallography Open Database"}, "ground_state": {"method": "r²SCAN", "program": "dft", "energy_above_hull_meV_per_atom": 0, "magnetic_order": "none"}, "notes_on_the_results": {"notes": ["The conductivity would be 17% higher without four-phonon scattering, and unchanged in the relaxation-time approximation.", "Our own correction for the longest sound waves, which phono3py's mesh samples poorly, gives 14% of the conductivity.", "The grains' walls are taken to scatter every phonon. The conductivity in grains includes 0.22 W/(m K) of tunnelling, which was calculated again with the walls' scattering added to the modes' widths.", "Tunnelling isn't calculated again for the mean values without four-phonon scattering and with one isotope of each element, but is held at 0.23 W/(m K).", "By the fitted force constants, the lowest optical mode at Γ is 52 cm⁻¹, with 88% of its kinetic energy on Lu and 12% on S; and the lowest mode of the waves that double the cell, at L, is 42 cm⁻¹, moving the atoms mostly across the wavevector, with 78% of its kinetic energy on Lu and 20% on S. A mode can be low because its atoms are heavy, so these shares needn't show which atom is held most loosely.", "A separate calculation of its harmonic spectrum, by frozen waves, found no imaginary mode at its own wavevectors.", "The remaining notes are on the crystal's structure and ground state.", "Learned potentials relaxed some other structures of this formula and put them higher, and DFT didn't calculate them, so one may still be lower."]}, "run_times": {"this_property": ["Drawing of randomly displaced supercells: 1 s on 4 vCPUs (Intel Xeon).", "r²SCAN single point, 48 runs: from 11 s (42 atoms, 12 k-points) to 43 s (70 atoms, 12 k-points) on 16 vCPUs (AMD EPYC), summing to 18 min.", "r²SCAN DFPT permittivity and Born charges with their ground state (14 atoms, 4×4×4 k-mesh, further k-points of its own for the field's response): 13 s on 16 vCPUs (AMD EPYC).", "phono3py and FourPhonon, phonon Boltzmann transport with three-phonon scattering and randomly sampled four-phonon processes, after a fit of force constants to given forces (14 atoms, 729 three-phonon q-points): 1.8 min on 16 vCPUs (AMD EPYC).", "Together these used 5.3 vCPU-hours."]}}